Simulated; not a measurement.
{"formula": "BaSi(PO4)2", "space_group": "C2/m", "property": "point defect", "of": {"defect": "C on O's site", "site": ["O", "8j", 0.0233, 0.2478, 0.3348]}, "method": {"name": "r²SCAN supercell at one k-point, searched from several starting structures in PBEsol, relaxed in VASP, given its energies by single points in our DFT code, corrected for its size, and set against HSE06's band edges", "program": "VASP 6.6.1 for the supercells' structures, with our DFT code for their energies, our DFT code for the band edges and the permittivity, and pydefect 0.10.1 for the correction", "known_error": "Twenty-four acceptors' levels were 0.26 eV from measured ones on average, and mostly too deep; formation energies were 0.5 eV off for Schottky and Frenkel pairs, nearly all in halides, and a like calculation of neutral oxygen vacancies was 0.8 eV off. All those tests but the oxygen vacancies' had VASP's energies for the supercells, and not our DFT code's. The cells weren't relaxed again in our DFT code, which would usually change the energies only slightly. A capture's relaxation and emission peak are more sensitive to that."}, "notes": ["The remaining notes are on the crystal's structure and ground state.", "The gap in r²SCAN is typically 20 to 30% too narrow, by our tests."], "values": {"host_band_gap_eV": 7.39, "stable_charges": [4, 2, 0, -1, -2], "further_charges_may_be_stable": true, "transition_levels": [{"charges": "+4/+2", "above_valence_band_eV": 1.04, "below_conduction_band_eV": 6.35}, {"charges": "+2/0", "above_valence_band_eV": 2.69, "below_conduction_band_eV": 4.71}, {"charges": "0/-1", "above_valence_band_eV": 3.86, "below_conduction_band_eV": 3.53}, {"charges": "-1/-2", "above_valence_band_eV": 5.39, "below_conduction_band_eV": 2.01}], "formation_energy_with_fermi_level_at_valence_band_top_eV": {"+4": null, "+2": null, "+1": 2.39, "0": 4.73, "-1": 8.59, "-2": 13.98}, "formation_energy_with_fermi_level_in_mid_gap_eV": 4.73, "growth_for_these_energies": {"favours_the_defect": "most", "chemical_potentials_from_elements_at_0_K_eV": {"C": 0.0, "O": -3.32}, "in_equilibrium_with": ["elemental C", "elemental P", "solid SiO₂ from the Materials Project", "solid Ba₂P₂O₇ from the Materials Project"]}, "unpaired_electrons": {"+4": 0, "+2": null, "0": 2, "-1": 1, "-2": 0}}, "structure": {"cell": {"a": 7.902, "b": 4.974, "c": 7.658, "beta": 94.73}, "sites": [["Ba", "2a", 0, 0, 0], ["Si", "2c", 0, 0, 0.5], ["P", "4i", 0.3658, 0, 0.6909], ["O", "4i", 0.2171, 0, 0.5524], ["O", "4i", 0.3203, 0, 0.8793], ["O", "8j", 0.0233, 0.2478, 0.3348]], "relaxed_in": "r²SCAN", "starting_structure": "a calculated one from the Open Quantum Materials Database"}, "ground_state": {"method": "r²SCAN", "program": "our DFT code", "energy_above_hull_meV_per_atom": 0, "magnetic_order": "none"}, "notes_on_the_results": {"notes": ["Charges from +4 to −2 were calculated, in a supercell of 96 atoms whose images lie 10.5 Å apart. There, at one mean-value k-point, away from Γ, VASP relaxed 26 defect structures with PBEsol, and then, with r²SCAN, the best at each charge that the defect held. A relaxation stops, often at its first step in the second functional, once it is predicted to gain under 4 meV more in the first or 8 meV in the second, and that gain is counted. One that runs out of steps may have up to 50 meV left. The size correction (after Kumagai and Oba) uses a static permittivity of 7.1 to 9.3 by axis. Of three sites it is on the one that is lowest at a charge of −2, by 0.37 and 0.82 eV in PBEsol. Its other charges were started only there, and on another site its levels may differ.", "Aligned by the mean electrostatic potential, HSE06's valence-band top lies 0.87 eV below r²SCAN's, and its conduction-band bottom 0.32 eV above r²SCAN's, whose gap is 6.20 eV with the supercell's settings. Unless it is said below, a deep level stays put while those edges move, so its depth changes by that edge's shift.", "The formation energies and levels are from single points in our DFT code with r²SCAN, at the same k-point, on the structures that VASP relaxed: the perfect cell's and the defect's at charges of +4, +3, +2, +1, 0, −1 and −2. The elements' energies are our DFT code's too, as the chemical potentials are. The structures, the spins, the orbitals that decide which states count and the relaxation that follows a capture are VASP's. So are r²SCAN's own gap and band edges above, and the energy by which the perfect crystal traps a carrier, which therefore compares only roughly with the energies here.", "The level (+4/+2) takes more than one electron at once, but a charge between may be stable, so a negative U isn't shown. The level (+2/0) takes more than one electron at once (negative U), and there the charge +1 lies 0.35 eV higher.", "At a charge of −2, it has 1 P at 1.60 Å and 1 Si at 1.77 Å, where O had 1 P at 1.55 Å and 1 Si at 1.79 Å. At a charge of −1, with one unpaired electron and 72% of the atoms' spin on one C, it has 1 P at 1.66 Å and 1 Si at 1.83 Å, where O had 1 P at 1.55 Å and 1 Si at 1.79 Å. At a charge of 0, with two unpaired electrons and 73% of the atoms' spin on one C, it has 1 P at 1.70 Å and 1 Si at 1.86 Å, where O had 1 P at 1.55 Å and 1 Si at 1.79 Å. At a charge of +2, it has 2 O at 1.44 Å and 1 Si at 1.82 Å, where O had 1 P at 1.55 Å and 1 Si at 1.79 Å (of which 1 P is now 1.87 Å away), and lies 1.4 Å off the site, and one O atom has moved 0.8 Å towards the defect's site. At a charge of +4, it has 1 O at 1.14 Å, where O had 1 P at 1.55 Å and 1 Si at 1.79 Å (of which 1 Si is now 3.39 Å away and 1 P is now 2.98 Å away), and lies 1.3 Å off the site, and one P atom has moved 2.0 Å away from the defect's site.", "Where this defect's charge is +4 or +3, an atom has left its site, or a carrier lies some way off, so the defect has no clear centre. The size correction's point charge is then put at whichever of several places, among the defect's parts, makes the correction largest. One point charge describes so extended a defect only roughly, so those energies and their levels are less sure.", "O₂ is taken as no richer than at 1000 K and 1 bar, and all else is at 0 K. With the Fermi level near enough to the valence-band top, or less than 0.41 eV below the conduction-band bottom, its energy may be below zero, and if so it would form until it had pushed the Fermi level back.", "The size correction reaches 3.5 eV, so the energy at a charge of +4 is less sure. No charge more positive than +4 was calculated, though it may reach one, so a level may be missing, and the formation energy too high. Each charge's spin was chosen at a k-point that splits degenerate levels, and in PBEsol unless another came close there, so a higher one may be the true one. Only the nearest neighbours are listed, so longer bonds may be left out. HSE06 often makes so wide a gap too narrow, by a few tenths of an eV or, in the widest, by over 2 eV, so levels may lie further from one edge or both than is given, and one just inside the true gap may be missed. The edges' error also passes into the formation energies of charged states, and of those with a shallow or localised carrier.", "At one or more charges, the potentials at the distant atoms, on which the correction for the supercell's size is aligned, disagree among themselves. So that correction is unusually uncertain there, and the values that it's likeliest to spoil aren't given.", "With two or more holes, this defect may have a lower structure than the search found, since the atoms around it can then bond or move in more ways than were tried. So the values that this is likeliest to change aren't given, and the others are for the structures that were found."]}, "run_times": {"this_property": ["Our DFT code, r²SCAN single point, 9 runs: from 7 s (12 atoms, 64 k-points) to 2.6 min (96 atoms, 1 k-point, spin-polarised) on 4 vCPUs, summing to 15 min.", "Our DFT code, HSE06 single point with band energies (12 atoms, 36 k-points, bands at 2 k-points): 30 s on 16 vCPUs (AMD EPYC).", "Our DFT code, r²SCAN single point with band energies (12 atoms, 147 k-points, bands at 4 k-points): 12 s on 4 vCPUs (AMD EPYC).", "Our DFT code, r²SCAN DFPT Γ-point phonons, permittivity and Born charges with their ground state (12 atoms, 64 k-points, further k-points of its own for the field's response): 18 s on 16 vCPUs (AMD EPYC).", "pydefect, finite-size charge corrections, 29 runs: 2 to 4 s each on 4 vCPUs (AMD EPYC), summing to 78 s.", "Its runs, timed or not, include those on the perfect crystal, and any on an element, but not those behind its hull of competing phases."]}}